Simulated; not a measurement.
{"formula": "Ag2MgSnTe4", "space_group": "I-4", "property": "surface energy and band edges", "of": {"face": "(1 0 1)", "terminations": ["Te, with Mg at 0.72 Å, Te at 1.46 Å and Sn at 2.16 Å beneath it as cut", "Ag, with Te at 0.73 Å, Ag at 1.44 Å, Te at 2.16 Å and Sn at 2.88 Å beneath it as cut"]}, "method": {"name": "r²SCAN+rVV10 on a slab", "program": "dft"}, "notes": ["The cut breaks 6.5 Ag–Te (2.76 to 2.79 Å) and 2.2 Mg–Te (2.78 Å) bonds per nm², for the two new faces together.", "The slab's two sides differ, so its energy and stress are their means, and any pair of numbers is in the order of the terminations.", "The slab is bare and stoichiometric. A learned potential (PET-OMat) chose its cut.", "The values leave out spin–orbit coupling.", "The remaining notes are on the crystal's structure and ground state.", "r²SCAN+rVV10 puts Cu's and Ag's filled d levels too high, so such a compound's gap is typically 0.6 to 1.1 eV too narrow, and can close.", "With spin–orbit coupling a gap in r²SCAN+rVV10 is usually too narrow, so it needn't be nearer the real one than the gap without."], "caution": "Some of these results are doubtful; see the notes after them.", "values": {"mean_surface_energy_J_per_m2": null, "ionisation_energy_eV": null, "electron_affinity_eV": null}, "structure": {"cell": {"a": 6.453, "c": 12.691}, "sites": [["Ag", "2a", 0, 0, 0], ["Ag", "2c", 0, 0.5, 0.25], ["Mg", "2b", 0, 0, 0.5], ["Sn", "2d", 0, 0.5, 0.75], ["Te", "8g", 0.2481, 0.2499, 0.8759]], "relaxed_in": "r²SCAN+rVV10", "starting_structure": "a calculated one from the Alexandria database", "slab": {"atoms": 32, "thickness_A": 23.0, "surface_cell": {"a": 6.45, "b": 7.82, "gamma": 114.4}}}, "ground_state": {"method": "r²SCAN+rVV10", "program": "dft", "energy_above_hull_meV_per_atom": 35, "magnetic_order": "none"}, "notes_on_the_results": {"notes": ["As cut, the slab seems to have an electric field inside, from a polar cut or from charge that passes between its sides, and it wasn't relaxed. Another termination of this face needn't have one. Such a field tilts a slab's levels, and makes its energy depend on its thickness. So its figures are unreliable, and none is given as a value."], "on_the_method": {"known_error": "None applies, since it gives no value."}}, "run_times": {"this_property": ["The learned potential PET-OMat, first guess at the structure, which DFT may not use (8 atoms): 8 s on 4 vCPUs (AMD EPYC).", "The learned potential PET-OMat, screening and relaxations of candidate slabs, 5 runs (at most 128 atoms): from 32 s (1 face) to 4.8 min (14 faces) on 16 vCPUs, summing to 8.6 min.", "r²SCAN+rVV10 single point, 36 runs: from 21 s (24 atoms, 9 k-points, cell with vacuum) to 6.3 min (80 atoms, 25 k-points, cell with vacuum) on 16 vCPUs (AMD EPYC), summing to 61 min.", "r²SCAN+rVV10 single point, 4 runs (8 atoms): from 28 s (128 k-points) to 36 s (120 k-points) on 4 vCPUs (AMD EPYC), summing to 2.1 min.", "r²SCAN+rVV10 relaxation in a fixed cell, 5 runs (cell with vacuum): from 46 s (24 atoms, 8 k-points, 6 steps) to 3.0 min (40 atoms, 25 k-points, 6 steps) on 16 vCPUs (AMD EPYC), summing to 7.5 min.", "HSE06 single point with band energies (8 atoms, 75 k-points, bands at 2 k-points): 39 s on 16 vCPUs (AMD EPYC).", "HSE06 single point, 3 runs: from 71 s (8 atoms, 75 k-points) to 15 min (24 atoms, 9 k-points, cell with vacuum) on 16 vCPUs (AMD EPYC), summing to 31 min.", "r²SCAN+rVV10 single point with band energies (8 atoms, 75 k-points, bands at 1 k-point): 15 s on 4 vCPUs (AMD EPYC).", "r²SCAN+rVV10 single point with band energies (40 atoms, 15 k-points, bands at 17 k-points, cell with vacuum): 1.9 min on 16 vCPUs (AMD EPYC).", "Together these used 30 vCPU-hours.", "These runs were for 9 cuts of its faces together."]}}